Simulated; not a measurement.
{"formula": "FeIr2", "space_group": "Cm", "property": "relaxed structure and formation energy", "method": {"name": "r²SCAN", "program": "dft", "known_error": "On magnetic metals in our tests, it missed measured formation enthalpies by 0.08 eV per atom and volumes by 2% on average. Its competing phases and elements may have used any of our builds. Put on one zero, their energies agreed within 0.13 meV per atom in nine of ten, but about one magnetic run in fifty ended in another state."}, "notes": ["A learned potential took the relaxation's first steps, and DFT finished it. No distortion of lower symmetry was looked for, except any that an order of spins or orbitals brings, so the crystal may be unstable against one.", "The values with spin–orbit coupling rest on a further run, with no atom moved and the spins started along c. All the others leave it out.", "The hull is built from a list of measured and predicted phases of these elements, in the same method. Most of those were relaxed by a learned potential and then loosely by DFT, which in a few left the potential's cell as it was.", "In our tests the cohesive energies of 22 transition metals missed by 0.4 eV per atom on average, and a compound carries its elements' errors in proportion.", "The states at the Fermi level are averaged over about 0.1 eV.", "A label such as Fe1 counts that element's sites, in the structure's order.", "The formation energy is relative to ferromagnetic bcc Fe and fcc Ir.", "r²SCAN puts the magnetic metals Cr, Fe and Co too low in energy beside many of their compounds, so one that has been made can seem unstable, most of all where that element is among its competing phases. In our tests, the formation energies of CoSb, Co₂P, Zr₂Co, HfCo₂, FeGe, FeSi and Cr₃Si lay about 0.1 to 0.2 eV per atom above measured ones, but those of Pt's alloys with Cr or Fe (CrPt₃, FePt, FePt₃ and Fe₃Pt) lay about as far below.", "r²SCAN can give a metal moments that are too large, or that the real one lacks, and can choose the wrong order."], "values": {"formation_energy_eV_per_atom": -0.107, "energy_above_hull_meV_per_atom": 36, "cohesive_energy_eV_per_atom": 6.41, "band_gap_eV": 0.0, "states_at_fermi_level_per_eV_per_atom": 0.7, "unenhanced_sommerfeld_coefficient_mJ_per_K2_per_mol_of_atoms": 1.65, "density_g_per_cm3": 17.87, "volume_Å3_per_atom": 13.64, "magnetic_order": "antiferromagnetic", "kind_of_order_is_decided_in_this_method": true, "net_moment_μB_per_formula_unit": 0.0, "formation_energy_with_spin_orbit_eV_per_atom": -0.11, "band_gap_with_spin_orbit_eV": 0.0, "states_at_fermi_level_with_spin_orbit_per_eV_per_atom": 0.7, "dimensions_of_bonding": 3, "is_polar": true, "nearest_neighbours_Å": {"Fe–Ir": 2.59, "Ir–Ir": 2.65}, "neighbours": {"Fe1": "8 Ir at 2.59 to 2.72 Å and 4 Fe (2 at 2.67 and 2 at 2.71 Å) [anticuboctahedron]", "Fe2": "8 Ir at 2.61 to 2.71 Å and 4 Fe (2 at 2.67 and 2 at 2.71 Å) [anticuboctahedron]", "Ir1": "4 Fe (1 at 2.59, 1 at 2.65 and 2 at 2.66 Å) and 8 Ir (2 at 2.69, 2 at 2.70 and 4 at 2.71 Å) [anticuboctahedron]", "Ir2": "9 Ir at 2.65 to 2.71 Å and 3 Fe (2 at 2.70 and 1 at 2.71 Å) [anticuboctahedron]", "Ir3": "8 Ir at 2.65 to 2.71 Å and 4 Fe (2 at 2.70 and 2 at 2.72 Å) [anticuboctahedron]", "Ir4": "5 Fe (2 at 2.61, 1 at 2.63 and 2 at 2.67 Å) and 7 Ir (4 at 2.69, 1 at 2.70 and 2 at 2.71 Å) [anticuboctahedron]"}, "lowest_mixture_of_other_formulas": [{"formula": "FeIr", "space_group": "Pm-3m", "share_of_atoms": 0.556, "formation_energy_eV_per_atom": -0.2, "structure_is_by_analogy": true}, {"formula": "FeIr7", "space_group": "Fm-3m", "share_of_atoms": 0.444, "formation_energy_eV_per_atom": -0.071, "structure_is_from": "Alexandria"}], "energy_above_that_mixture_meV_per_atom": 36}, "structure": {"cell": {"a": 9.772, "b": 2.71, "c": 6.382, "beta": 104.5}, "sites": [["Fe", "2a", 0, 0, 0], ["Fe", "2a", 0.3303, 0, 0.6766], ["Ir", "2a", 0.0527, 0, 0.6213], ["Ir", "2a", 0.3876, 0, 0.2829], ["Ir", "2a", 0.6657, 0, 0.3398], ["Ir", "2a", 0.7245, 0, 0.9485]], "relaxed_in": "r²SCAN", "before_relaxation": {"source": "a calculated one from the Alexandria database", "space_group": "Cm", "cell": {"a": 9.811, "b": 2.728, "c": 6.38, "beta": 104.08}, "sites": [["Fe", "2a", 0, 0, 0], ["Fe", "2a", 0.335, 0, 0.6776], ["Ir", "2a", 0.0549, 0, 0.6216], ["Ir", "2a", 0.3905, 0, 0.2807], ["Ir", "2a", 0.6686, 0, 0.3408], ["Ir", "2a", 0.7237, 0, 0.9475]]}}, "notes_on_the_results": {"notes": ["Another structure of this formula, one from Alexandria in space group C2/m, lies 14 meV per atom above the crystal."]}, "run_times": {"relaxation_and_ground_state": ["The learned potential PET-OMat, first guess at the structure, which DFT may not use (6 atoms): 11 s on 4 vCPUs (AMD EPYC).", "r²SCAN single point, 6 runs (6 atoms): from 14 s (480 k-points, light settings) to 29 s (600 k-points, spin-polarised, light settings) on 4 vCPUs (AMD EPYC), summing to 2.2 min.", "r²SCAN single point, 13 runs (spin-polarised): from 11 s (12 atoms, 240 k-points, light settings) to 36 s (12 atoms, 576 k-points) on 16 vCPUs (AMD EPYC), summing to 4.1 min.", "r²SCAN relaxation, 8 runs (spin-polarised): from 21 s (12 atoms, 210 k-points, 6 steps) to 34 s (12 atoms, 576 k-points, 4 steps) on 16 vCPUs (AMD EPYC), summing to 3.4 min.", "r²SCAN single point with band energies (12 atoms, 576 k-points, bands at 360 k-points, spin-polarised): 83 s on 16 vCPUs (AMD EPYC).", "r²SCAN single point with density of states (12 atoms, 120 k-points, 960-point k-mesh for the density of states, spin-polarised): 35 s on 16 vCPUs (AMD EPYC).", "r²SCAN+SOC single point with density of states (12 atoms, 120 k-points, 960-point k-mesh for the density of states): 80 s on 16 vCPUs (AMD EPYC).", "Together these used 3.0 vCPU-hours."]}}